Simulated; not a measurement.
{"formula": "ZrNi3Si2", "space_group": "P6/mmm", "property": "relaxed structure and formation energy", "method": {"name": "r²SCAN", "program": "dft", "known_error": "On magnetic metals in our tests, it missed measured formation enthalpies by 0.08 eV per atom and volumes by 2% on average. Its competing phases and elements may have used any of our builds. Put on one zero, their energies agreed within 0.13 meV per atom in nine of ten, but about one magnetic run in fifty ended in another state."}, "notes": ["A learned potential took the relaxation's first steps, and DFT finished it. No distortion of lower symmetry was looked for, except any that an order of spins or orbitals brings, so the crystal may be unstable against one.", "The hull is built from a list of measured and predicted phases of these elements, in the same method. Most of those were relaxed by a learned potential and then loosely by DFT, which in a few left the potential's cell as it was.", "In our tests the cohesive energies of 22 transition metals missed by 0.4 eV per atom on average, and a compound carries its elements' errors in proportion.", "The states at the Fermi level are averaged over about 0.1 eV.", "The formation energy is relative to ω-Zr (lower in r²SCAN than its usual form), ferromagnetic fcc Ni and diamond Si.", "r²SCAN can give a metal moments that are too large, or that the real one lacks, and can choose the wrong order."], "structure": {"cell": {"a": 4.969, "c": 3.617}, "sites": [["Zr", "1a", 0, 0, 0], ["Ni", "3g", 0.5, 0, 0.5], ["Si", "2c", "1/3", "2/3", 0]], "relaxed_in": "r²SCAN", "before_relaxation": {"source": "a calculated one from the Alexandria database", "space_group": "P6/mmm", "cell": {"a": 5.019, "c": 3.635}, "sites": [["Zr", "1a", 0, 0, 0], ["Ni", "3g", 0.5, 0, 0.5], ["Si", "2c", "1/3", "2/3", 0]]}}, "values": {"formation_energy_eV_per_atom": -0.693, "energy_above_hull_meV_per_atom": 76, "cohesive_energy_eV_per_atom": 5.52, "band_gap_eV": 0.0, "states_at_fermi_level_per_eV_per_atom": 0.34, "unenhanced_sommerfeld_coefficient_mJ_per_K2_per_mol_of_atoms": 0.81, "density_g_per_cm3": 6.94, "volume_Å3_per_atom": 12.89, "magnetic_order": "ferromagnetic", "kind_of_order_is_decided_in_this_method": true, "net_moment_μB_per_formula_unit": 1.67, "dimensions_of_bonding": 3, "is_polar": false, "nearest_neighbours_Å": {"Ni–Si": 2.31, "Zr–Si": 2.87}, "neighbours": {"Zr": "6 Si at 2.87 Å, 12 Ni at 3.07 Å and 2 Zr at 3.62 Å", "Ni": "4 Si at 2.31 Å, 4 Ni at 2.48 Å and 4 Zr at 3.07 Å [icosahedron]", "Si": "6 Ni at 2.31 Å, 3 Si at 2.87 Å and 3 Zr at 2.87 Å"}, "lowest_mixture_of_other_formulas": [{"formula": "ZrNi2Si2", "space_group": "I4/mmm", "share_of_atoms": 0.476, "formation_energy_eV_per_atom": -0.844, "structure_is_from": "the Materials Project"}, {"formula": "Zr6Ni16Si7", "space_group": "Fm-3m", "share_of_atoms": 0.345, "formation_energy_eV_per_atom": -0.787, "structure_is_from": "the Materials Project"}, {"formula": "Ni2Si", "space_group": "Pnma", "share_of_atoms": 0.179, "formation_energy_eV_per_atom": -0.529, "structure_is_from": "the Materials Project"}], "energy_above_that_mixture_meV_per_atom": 75}, "notes_on_the_results": {"notes": ["The crystal lies 76 meV per atom above another structure of this formula, one from Alexandria in space group C2/m. That structure has a formation energy of −0.768 eV per atom and 13.0 Å³ per atom, and is listed with 18 atoms in its primitive cell. On its own mesh of k-points, that structure's gap is zero in r²SCAN."]}, "run_times": {"relaxation_and_ground_state": ["The learned potential PET-OMat, first guess at the structure, which DFT may not use (6 atoms): 10 s on 4 vCPUs (AMD EPYC).", "r²SCAN single point, 12 runs: from 7 s (6 atoms, 175 k-points, spin-polarised) to 54 s (12 atoms, 240 k-points, spin-polarised, light settings) on 4 vCPUs (Intel Xeon), summing to 4.3 min.", "r²SCAN single point, 3 runs (12 atoms, spin-polarised): from 12 s (240 k-points, light settings) to 41 s (700 k-points) on 16 vCPUs (Intel Xeon), summing to 65 s.", "r²SCAN relaxation, 3 runs (spin-polarised): from 12 s (6 atoms, 1,400 k-points, 4 steps) to 53 s (12 atoms, 700 k-points, 4 steps) on 16 vCPUs (Intel Xeon), summing to 82 s.", "r²SCAN single point with band energies (6 atoms, 1,400 k-points, bands at 230 k-points, spin-polarised): 11 s on 16 vCPUs (Intel Xeon).", "Together these used 60 vCPU-minutes."]}}